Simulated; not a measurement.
{"what": "One Ar atom of 25 eV hits bare TiN(100), after adding 22.4 F per nm² (half of it buried), along the normal, as an ion from a plasma would", "aimed_at": "point 1 of an evenly scattered sequence", "series": "Other records change one of the energy, the projectile, the angle, the aim and the surface.", "method": "Born–Oppenheimer dynamics on r²SCAN forces from plane-wave PAW DFT in VASP, at a cutoff of 400 eV, with the PAW files Ti_sv_GW, N_GW_new, F_GW_new and Ar_GW, the Γ point, Gaussian smearing of 0.2 eV and no dipole correction. Our script moved the atoms by velocity Verlet, with a varying time step. The slab was relaxed in r²SCAN, to forces of 0.04 eV/Å, and starts at rest, with no thermal or zero-point motion. The Ar arrives as a neutral atom with 25 eV far from the surface, and stands for an ion that has been neutralised on its way in. The atoms at the slab's back are on weak springs, with friction and a mass of at least 16 daltons, so that they take up the shock as a deep solid would. Atoms over 5.3 Å to the side of the first contact have a weaker friction, which takes up what would have spread sideways, unless the projectile has touched them or they're off their sites. Spin-polarised states are tried as atoms come loose, but only for H and for those with two or more unpaired electrons when free, and not always for fast ones, which can be taken out from 1 Å beyond a bond's length. If a trial's state is lower, and the atom or group that gains the moment is loose, that gets the difference back as motion, having been pulled back by too high a state. Otherwise the difference is lost. Whatever comes clear of the slab is taken out of the cell, and its energy is corrected for the rest of its way by calculating it and the slab apart. The run ends 60 fs after the last atom had 1 eV or was on its way out, or at a limit of time or steps. It goes on for up to 510 fs after the hardest collision while a halogen, or a projectile heavier than He, is driven in and most of the energy is potential, since it may then rebound. If a bond has changed, an atom other than H is over 2 Å from its place, or the slab has gained or lost an atom, it's then relaxed with its back held, which is a sudden quench.", "surface": "The slab was cut from the bulk crystal, with 4 atomic layers. The lowest 2 are held at the bulk's places. The modified layer is the lowest of 27,015 structures that a search on learned potentials tried, of which r²SCAN+rVV10 in our DFT code relaxed and ranked the best. It needn't be the form that a plasma leaves. For this impact it was repeated sideways, to 2.5 times the area. The cell is Ti₈₀N₈₀F₄₀, over 178 Å², and 10.1 Å thick. Here only 40 atoms count as its back, and the rest are free. Before the impact, as judged by distance, 40 of the cell's 40 F atoms are already bonded to the host.", "known_errors": "This is one trajectory, and no yield or mean. The first collision changes smoothly with the aim and the energy, but what leaves and what damage stays can change wholly with a shift of a few tenths of an Å, as a real surface's vibrations would bring. The surface is undamaged, where one under a plasma is soon disordered. The electrons stay in their ground state, so an ion's neutralisation energy and any heating of the electrons are left out. Along the part of its path that lies no more than 1 Å outside the slab, Lindhard and Scharff's formula puts the projectile's loss to them at 1.3 eV (5% of its energy), which is only a rough guide for so slow an atom. The usual cells' sizes and frictions were tested with the learned potential NEP89 and a ZBL repulsion, on 780 impacts of Ar at 25 to 75 eV on 13 surfaces, against cells of about 800 to 1,500 atoms, which for the amorphous ones were wider but no deeper. The projectile's fate was the same in 97%, and the energy that it kept differed by a mean 0.4% of the impact's. Where either cell lost an atom off its top, both lost as many in about 70%. The counts of broken bonds differed by 28% of their mean. This sort of impact hasn't been checked against measurements.", "depths": "Depths count down from the host's top, which is the highest atom of its own elements in the slab at rest, outside any loose molecule, and are negative above that. Bonds are judged by distance.", "first_atoms_near_the_line_of_flight_in_r²SCAN": [{"atom": "F", "depth_Å": -1.75, "off_the_line_by_Å": 1.12, "bonded_to": "1 Ti", "its_shortest_bond_Å": 1.75, "Bader_charge_e": -0.57}, {"atom": "Ti", "depth_Å": 0.0, "off_the_line_by_Å": 1.12, "bonded_to": "5 N and 1 F", "its_shortest_bond_Å": 1.75, "Bader_charge_e": 2.09}, {"atom": "N", "depth_Å": 0.3, "off_the_line_by_Å": 1.08, "bonded_to": "5 Ti", "its_shortest_bond_Å": 1.99, "Bader_charge_e": -1.63}, {"atom": "N", "depth_Å": 2.2, "off_the_line_by_Å": 1.12, "bonded_to": "5 Ti", "its_shortest_bond_Å": 2.11, "Bader_charge_e": -1.64}], "outcome_in_r²SCAN": "The Ar is reflected, and keeps 1.81 eV (7.3% of its energy). Nothing else leaves within 259 fs. Once relaxed, atoms of the slab that have moved by over 1 Å: 2 F (the deepest began 1.7 Å above the host's top). The furthest move is 3.45 Å. Bonds between its remaining atoms that are broken: 1 Ti–F. New ones: 3 Ti–F (1.93 to 2.45 Å).", "the_trajectory_in_r²SCAN": {"fs": 259, "steps": 117, "the_projectile's_greatest_depth_Å": -0.91, "its_closest_approaches_Å": {"F": 1.69, "N": 1.93, "Ti": 2.19}, "what_came_clear": [{"what": "Ar", "through": "the top", "clear_after_fs": 199, "kinetic_energy_far_away_eV": 1.81, "degrees_from_the_normal": 23, "turned_by_degrees": 157, "cost_of_the_rest_of_its_way_when_taken_out_eV": 0.03}], "greatest_kinetic_energy_of_one_of_the_slab's_atoms_eV": {"Ti": {"in_the_trajectory": 1.53, "from_a_head-on_collision_of_two_free_atoms": 24.8}, "N": {"in_the_trajectory": 2.52, "from_a_head-on_collision_of_two_free_atoms": 19.22}, "F": {"in_the_trajectory": 7.19, "from_a_head-on_collision_of_two_free_atoms": 21.84}}, "where_the_energy_is_at_the_end_eV": {"the_motion_of_all_that_left": 1.81, "the_motion_of_all_that_stayed": 7.84, "potential_energy": 8.0, "taken_up_by_friction": 7.06, "lost_by_the_total's_error": 0.29}, "some_steps": {"columns": ["fs", "the projectile's depth, Å", "its kinetic energy, eV", "its nearest atom, Å", "the slab's kinetic energy, eV", "the potential energy, eV"], "rows": [[1.2, -4.77, 25.02, "F 3.22", 0.0, -0.03], [7.1, -4.12, 24.91, "F 2.62", 0.0, 0.09], [13.0, -3.48, 23.68, "F 2.08", 0.04, 1.28], [19.1, -2.86, 18.77, "F 1.72", 1.07, 5.18], [21.6, -2.63, 16.23, "F 1.69", 2.47, 6.32], [27.2, -2.19, 12.87, "F 1.94", 6.59, 5.52], [36.4, -1.57, 8.83, "N 2.06", 9.17, 6.95], [50.0, -1.01, 1.51, "N 2.03", 8.63, 14.82], [108.7, -1.94, 1.63, "F 2.83", 6.66, 15.51], [130.6, -2.52, 1.74, "F 2.90", 9.13, 11.87], [153.4, -3.15, 1.86, "N 3.27", 8.09, 11.8], [196.6, -4.34, 1.84, "F 3.86", 8.52, 9.48], [238.9, null, null, null, 7.39, 9.08]]}}, "the_hardest_collision": {"about": "The step with the greatest force on the projectile, before anything had left. Its potential energy counts from the slab at rest and the projectile far away, and is a single point in each method on r²SCAN's structures. ", "fs": 21.6, "depth_Å": -2.63, "nearest_atom": "F", "distance_Å": 1.69, "r²SCAN_force_eV_per_Å": 17.2, "the_projectile's_kinetic_energy_eV": 16.23, "potential_energy_eV": {"r²SCAN": 6.32, "r²SCAN+rVV10": 6.15, "PBEsol": 5.88, "RPBE": 6.85}, "the_methods'_spread": "0.97 eV, which is 4% of the impact's energy"}, "afterwards": {"about": "The slab was relaxed in r²SCAN to forces of 0.07 eV/Å, which can leave a few tenths of an eV of strain. The lasting energy is that of this slab, and of each atom or group that was taken out, relaxed and at rest, over the untouched slab's and the free projectile's. The other methods' are single points on r²SCAN's structures. One k-point couples the damage to its periodic images, so each method's value includes -0.06 eV, by which a shifted 2×2 mesh changes r²SCAN's on the same structures.", "lasting_energy_eV (negative is downhill)": {"r²SCAN": 1.46, "r²SCAN+rVV10": 1.42, "PBEsol": 1.47, "RPBE": 2.07}, "methods_on_its_sign": "they agree", "starting_places_with_no_like_atom_within_1_Å": "2 F", "the_furthest_moves_of_over_1_Å": ["F from 1.08 -0.31 1.75 to 4.37 -1.32 1.53", "F from 5.30 -0.31 1.75 to 6.01 0.41 1.65"]}, "starting_structure": {"about": "36 atoms at and beneath the first contact, relaxed in r²SCAN. All places are in Cartesian Å, with x and y from the aim, and z from the host's top. The line of flight crosses x = y = 0 at z = 3.74.", "cell": [[12.673, 4.224, 0.0], [-4.224, 12.673, 0.0], [0.0, 0.0, 24.1]], "atoms": ["F 1.08 -0.31 1.75", "F -1.04 1.80 1.75", "F -1.04 -2.42 1.75", "F -3.15 -0.31 1.75", "F 3.19 1.80 1.75", "F 3.19 -2.42 1.75", "F 1.08 3.91 1.75", "Ti 1.08 -0.31 0.00", "Ti -1.04 1.80 0.00", "Ti -1.04 -2.43 0.00", "Ti -3.15 -0.31 0.00", "Ti 3.19 1.80 0.00", "Ti 3.19 -2.43 0.00", "Ti 1.08 3.91 0.00", "N -1.04 -0.31 -0.30", "N 1.08 1.80 -0.30", "N 1.08 -2.43 -0.30", "N 3.19 -0.31 -0.30", "N -3.15 1.80 -0.30", "N -3.15 -2.43 -0.30", "N -1.04 3.91 -0.30", "N 1.08 -0.31 -2.20", "N -1.04 1.80 -2.20", "N -1.04 -2.43 -2.20", "N -3.15 -0.31 -2.20", "N 3.19 1.80 -2.20", "N 3.19 -2.43 -2.20", "N 1.08 3.91 -2.20", "Ti -1.04 -0.31 -2.29", "Ti 1.08 1.80 -2.29", "Ti 1.08 -2.43 -2.29", "Ti 3.19 -0.31 -2.29", "Ti -3.15 1.80 -2.29", "Ti -3.15 -2.43 -2.29", "Ti -1.04 3.91 -2.29", "F -1.03 -0.31 -4.31"]}, "run_times": ["r²SCAN relaxation in VASP (200 atoms): 9,812 s on 32 vCPUs (Intel Xeon).", "single points of a free atom or molecule in VASP, in several spin states (r²SCAN) (1 atoms): 32 s on 16 vCPUs (AMD EPYC).", "a leg of a r²SCAN trajectory in VASP, 5 runs (201 atoms): 9,711 to 12,536 s each on 32 vCPUs (AMD EPYC, Intel Xeon).", "r²SCAN relaxation in VASP, after an impact (200 atoms): 5,205 s on 32 vCPUs (Intel Xeon).", "single points in VASP (r²SCAN, r²SCAN+rVV10, PBEsol, RPBE), 3 runs (200 to 201 atoms): 2,013 to 2,242 s each on 32 vCPUs (Intel Xeon).", "single points of a free atom or molecule in VASP, in several spin states (r²SCAN, r²SCAN+rVV10, PBEsol, RPBE) (1 atoms): 54 s on 16 vCPUs (AMD EPYC).", "single point in VASP (r²SCAN), 2 runs (200 atoms): 2,225 to 4,072 s each on 32 vCPUs (AMD EPYC, Intel Xeon).", "r²SCAN single point in VASP, with Bader's charges by critic2 (200 atoms): 6,662 s on 32 vCPUs (AMD EPYC)."]}